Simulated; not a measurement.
{"formula": "C18H12ClN5", "space_group": "P-1", "property": "relaxed structure and formation energy", "method": {"name": "r²SCAN+rVV10", "program": "dft", "known_error": "On molecular and organic crystals with hydrogen in our tests, none with a Hubbard U, it put 14 formation energies 0.1 eV per atom below their measured enthalpies, and made volumes 5% too small, on average. Its competing phases and elements may have used any of our builds. Put on one zero, their energies agreed within 0.13 meV per atom in nine of ten, but about one magnetic run in fifty ended in another state."}, "notes": ["The hull is built from a list of measured and predicted phases of these elements, in the same method. Most of those were relaxed by a learned potential and then loosely by DFT, which in a few left the potential's cell as it was.", "The formation energy leaves out zero-point energy, which matters with so much hydrogen.", "The cohesive energy is relative to free atoms, and not to free molecules.", "An organic compound can lie far above the hull and still keep, since its bonds change only over high barriers.", "The groups are judged by their atoms' distances, and leave out bonds to metals.", "A label such as C1 counts that element's sites, in the structure's order.", "The formation energy is relative to graphite, H₂ molecules, N₂ molecules and Cl₂ molecules.", "Our list of phases has no other structure of this formula, so none was compared.", "In a crystal of molecules, the gap in r²SCAN+rVV10 was typically 35 to 45% narrower than by G₀W₀ in our tests."], "values": {"formation_energy_eV_per_atom": 0.054, "energy_above_hull_meV_per_atom": 285, "cohesive_energy_eV_per_atom": 5.28, "band_gap_eV": 3.26, "gap_is_direct": false, "least_direct_gap_eV": 3.33, "density_g_per_cm3": 1.49, "volume_Å3_per_atom": 10.33, "magnetic_order": "none", "covalent_groups_of_non_metals_per_formula_unit": {"C18H12ClN5": 1}, "dimensions_of_bonding": 0, "is_polar": false, "nearest_neighbours_Å": {"C–H": 1.08, "C–N": 1.32, "C–C": 1.39, "C–Cl": 1.74}, "neighbours": {"C1, C3, C4, C5, C7, C11, C12, C13, C15 and C16": "1 H at 1.08 to 1.09 Å and 2 C at 1.39 to 1.40 Å (C–C–C 118 to 120°)", "C2 and C14": "1 H at 1.09 Å, 1 N at 1.33 Å and 1 C at 1.39 Å (N–C–C 124°)", "C6, C10 and C18": "1 N at 1.34 to 1.43 Å and 2 C at 1.39 to 1.46 Å", "C8": "2 C at 1.39 Å (122° apart) and 1 Cl at 1.74 Å", "C9 and C17": "2 N at 1.32 to 1.37 Å and 1 C at 1.46 Å", "H1, H2, H3, H4, H5, H6, H7, H8, H9, H10, H11 and H12": "1 C at 1.08 to 1.09 Å", "N1 and N4": "2 C at 1.33 to 1.34 Å (117° apart)", "N2": "3 C (2 at 1.37 and 1 at 1.43 Å)", "N3 and N5": "1 C at 1.32 Å and 1 N at 1.36 Å (C–N–N 108°)", "Cl": "1 C at 1.74 Å"}, "lowest_mixture_of_other_formulas": [{"formula": "C", "share_of_atoms": 0.472}, {"formula": "NH3", "space_group": "P2_13", "share_of_atoms": 0.222, "formation_energy_eV_per_atom": -0.365, "structure_is_from": "the Materials Project"}, {"formula": "NH4Cl", "space_group": "P-43m", "share_of_atoms": 0.167, "formation_energy_eV_per_atom": -0.706, "structure_is_from": "the Materials Project"}, {"formula": "C3H6N6", "space_group": "P2_1/c", "share_of_atoms": 0.139, "formation_energy_eV_per_atom": -0.23}], "energy_above_that_mixture_meV_per_atom": 285}, "structure": {"cell": {"a": 8.259, "b": 8.747, "c": 11.377, "alpha": 101.29, "beta": 96.14, "gamma": 109.97}, "sites": [["C", "2i", 0.0022, 0.067, 0.2831], ["C", "2i", 0.1203, 0.8885, 0.5381], ["C", "2i", 0.0885, 0.4441, 0.862], ["C", "2i", 0.127, 0.9911, 0.65], ["C", "2i", 0.1323, 0.2248, 0.3306], ["C", "2i", 0.1273, 0.3185, 0.4438], ["C", "2i", 0.1248, 0.509, 0.7618], ["C", "2i", 0.2036, 0.3823, 0.9159], ["C", "2i", 0.2586, 0.4881, 0.4925], ["C", "2i", 0.2747, 0.5098, 0.7173], ["C", "2i", 0.3095, 0.8552, 0.0921], ["C", "2i", 0.3481, 0.8275, 0.2062], ["C", "2i", 0.354, 0.3829, 0.8716], ["C", "2i", 0.3605, 0.0201, 0.0819], ["C", "2i", 0.3893, 0.4473, 0.7708], ["C", "2i", 0.4363, 0.9645, 0.3043], ["C", "2i", 0.428, 0.7303, 0.6113], ["C", "2i", 0.4826, 0.1253, 0.2844], ["H", "2i", 0.0031, -0.0098, 0.196], ["H", "2i", -0.0282, 0.4415, 0.8975], ["H", "2i", 0.0351, 0.5553, 0.7175], ["H", "2i", 0.2186, 0.931, 0.4832], ["H", "2i", 0.2299, 0.1142, 0.6823], ["H", "2i", 0.2367, 0.2757, 0.2827], ["H", "2i", 0.2425, 0.7528, 0.0119], ["H", "2i", 0.3114, 0.702, 0.2205], ["H", "2i", 0.331, 0.0463, -0.0057], ["H", "2i", 0.4418, 0.3341, 0.9154], ["H", "2i", 0.4707, 0.9461, 0.3935], ["H", "2i", 0.5049, 0.4491, 0.733], ["N", "2i", 0.003, 0.2637, 0.5087], ["N", "2i", 0.3131, 0.5747, 0.6129], ["N", "2i", 0.3372, 0.5842, 0.4234], ["N", "2i", 0.4458, 0.1535, 0.175], ["N", "2i", 0.4429, 0.7356, 0.4976], ["Cl", "2i", 0.1584, 0.3028, 0.0425]], "relaxed_in": "r²SCAN+rVV10", "before_relaxation": {"source": "a measured one from the Crystallography Open Database", "space_group": "P-1", "cell": {"a": 8.617, "b": 8.949, "c": 11.593, "alpha": 100.44, "beta": 97.89, "gamma": 110.71}, "sites": [["C", "2i", 0.0084, 0.0813, 0.2851], ["C", "2i", 0.106, 0.8741, 0.545], ["C", "2i", 0.1085, 0.4626, 0.8542], ["C", "2i", 0.1149, 0.9745, 0.6517], ["C", "2i", 0.1354, 0.2345, 0.3307], ["C", "2i", 0.1345, 0.327, 0.4399], ["C", "2i", 0.1447, 0.5243, 0.7558], ["C", "2i", 0.2106, 0.394, 0.9061], ["C", "2i", 0.2647, 0.4946, 0.4892], ["C", "2i", 0.2812, 0.5146, 0.7109], ["C", "2i", 0.3102, 0.8669, 0.0966], ["C", "2i", 0.3463, 0.8371, 0.207], ["C", "2i", 0.3478, 0.3843, 0.8614], ["C", "2i", 0.3614, 0.0273, 0.0883], ["C", "2i", 0.3826, 0.4441, 0.7618], ["C", "2i", 0.4313, 0.9684, 0.3039], ["C", "2i", 0.4327, 0.7318, 0.608], ["C", "2i", 0.4783, 0.1264, 0.2877], ["H", "2i", 0.0055, 0.0144, 0.2106], ["H", "2i", 0.0137, 0.4675, 0.8856], ["H", "2i", 0.0758, 0.573, 0.7194], ["H", "2i", 0.1917, 0.9136, 0.5018], ["H", "2i", 0.2043, 0.0803, 0.6815], ["H", "2i", 0.2219, 0.2762, 0.2886], ["H", "2i", 0.251, 0.7784, 0.0275], ["H", "2i", 0.3129, 0.7274, 0.2159], ["H", "2i", 0.3364, 0.0466, 0.0113], ["H", "2i", 0.4178, 0.3371, 0.8985], ["H", "2i", 0.4579, 0.9513, 0.3815], ["H", "2i", 0.4754, 0.4366, 0.729], ["N", "2i", 0.0151, 0.2754, 0.5022], ["N", "2i", 0.3202, 0.5785, 0.608], ["N", "2i", 0.3391, 0.5894, 0.4224], ["N", "2i", 0.4436, 0.1574, 0.1807], ["N", "2i", 0.4463, 0.7399, 0.4975], ["Cl", "2i", 0.1682, 0.3197, 0.0316]]}}, "measured": ["Measured at 296 K: a = 8.617 Å, b = 8.949 Å, c = 11.593 Å, α = 100.44°, β = 97.89° and γ = 110.71° (Wang et al., Acta Crystallographica C, 1998; COD 2007050). The relaxed volume is 7.3% smaller. In the measured cell, the relaxed fractional coordinates put every atom but H within 0.24 Å of its measured place, and every H within 0.42 Å. A measured place of H is often rough, above all where it was found with X-rays, which hardly see H and put it too near the atom that it is bonded to."], "notes_on_the_results": {"notes": ["DFT reaches this structure both by itself and after a learned potential has taken the relaxation's first steps. No distortion of lower symmetry was looked for, except any that an order of spins or orbitals brings, so the crystal may be unstable against one.", "Its volume ends 7% smaller than in the measured structure from which it began. The calculation leaves out thermal and zero-point expansion.", "The strongest bonds, judged by their lengths, form separate C₁₈H₁₂N₅Cl groups, and the shortest contact between those is H–H at 2.28 Å. Between atoms other than H it is C–C at 3.18 Å.", "No moments survive from a start with parallel spins.", "The band gap is indirect, from the zone-boundary point k = (0.5, −0.5, 0) to Γ. The least direct gap lies at Γ. Here k is in the reciprocal axes of the conventional cell."]}, "run_times": {"relaxation_and_ground_state": ["The learned potential PET-MAD, first guess at the structure, which DFT may not use (72 atoms): 40 s on 4 vCPUs (Intel Xeon).", "r²SCAN+rVV10 single point, 2 runs (72 atoms, 12 k-points, spin-polarised): 20 to 21 s each on 16 vCPUs (Intel Xeon).", "r²SCAN+rVV10 relaxation, 4 runs (72 atoms): from 18 s (18 k-points, 2 steps) to 64 s (12 k-points, 14 steps) on 16 vCPUs (Intel Xeon), summing to 2.7 min.", "r²SCAN+rVV10 single point with band energies, 3 runs (72 atoms, 18 k-points): from 25 s (bands at 29 k-points) to 72 s (bands at 96 k-points) on 16 vCPUs (Intel Xeon), summing to 2.1 min.", "Together these used 91 vCPU-minutes."]}}